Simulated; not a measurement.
{"formula": "K2Pb3F8", "space_group": "C2/m", "property": "effective masses", "method": {"name": "r²SCAN without spin–orbit coupling or phonons, as the bare bands' conductivity masses, averaged over each edge's carriers at 300 K", "program": "The DFT code and BoltzTraP2 26.3.1"}, "notes": ["A carrier's mass is the harmonic mean over directions.", "The distance to the next band is the least at one k-point, among the states within 0.1 eV of the edge.", "Spin–orbit coupling on its heavy atoms can change the masses markedly.", "Values are capped at 50 mₑ. A heavier mass is only rough, and the interpolation's noise can make it far too light.", "Coordinates of k are in the reciprocal axes of the conventional cell.", "The remaining notes are on the crystal's structure and ground state.", "Without spin–orbit coupling, the gap in r²SCAN of a halide of Tl or Pb is typically about 10% too narrow.", "With spin–orbit coupling a gap in r²SCAN is usually too narrow, so it needn't be nearer the real one than the gap without."], "caution": "Some of these results are doubtful; see the notes after them.", "values": {"electron_mass_mₑ": 0.74, "electron_masses_by_direction_mₑ": {"along b": 0.64, "at 2° from [10−1]": 0.73, "at 24° from the normal to the ab plane": 0.9}, "electron_density_of_states_mass_mₑ": 0.74, "effective_density_of_conduction_states_at_300_K_per_cm3": 1.6e+19, "conduction_bottom_at": "zone-boundary point k = (1, 0, 0)", "distance_to_the_next_conduction_band_eV": 1.42, "hole_mass_mₑ": 7.0, "hole_masses_by_direction_mₑ": {"along c": 2.8, "along b": 15, "normal to the bc plane": "over 50"}, "hole_density_of_states_mass_mₑ": 11, "effective_density_of_valence_states_at_300_K_per_cm3": 8.8e+20, "valence_top_at": "zone-boundary point k = (0.5, 0.5, 0)", "distance_to_the_next_valence_band_eV": 0.09}, "structure": {"cell": {"a": 12.707, "b": 7.68, "c": 6.339, "beta": 112.56}, "sites": [["K", "4i", 0.2838, 0, 0.8577], ["Pb", "2a", 0, 0, 0], ["Pb", "4h", 0, 0.2621, 0.5], ["F", "4i", 0.1042, 0, 0.4259], ["F", "4i", 0.405, 0, 0.5995], ["F", "8j", 0.1173, 0.2134, 0.902]], "relaxed_in": "r²SCAN", "starting_structure": "a calculated one from the Alexandria database"}, "ground_state": {"method": "r²SCAN", "program": "dft", "energy_above_hull_meV_per_atom": 90, "magnetic_order": "none"}, "notes_on_the_results": {"notes": ["Holes, whose edge lies at the zone-boundary point k = (0.5, 0.5, 0): 2.78 mₑ along c, 15.0 along b and 220 normal to the bc plane, with a harmonic mean of 6.95. Their density-of-states mass, with all bands and valleys, is 10.7 mₑ. At the edge's own wavevector, the next band lies 0.45 eV lower. Among the states within 0.1 eV of the edge, that vertical distance falls to about 0.09 eV."], "on_the_method": {"known_error": "We have no test on bands as narrow as its holes', whose masses depend strongly on the functional, and whose real carriers often hop as small polarons."}}, "run_times": {"this_property": ["r²SCAN single point with band energies, 2 runs (13 atoms, 32 k-points): 12 s (bands at 1 k-point) and 31 s (bands at 52 k-points) on 4 vCPUs (Intel Xeon).", "r²SCAN single point with band energies, 4 runs (13 atoms, 32 k-points): from 12 s (bands at 180 k-points) to 30 s (bands at 320 k-points) on 16 vCPUs (Intel Xeon), summing to 85 s.", "BoltzTraP2, band interpolation and Boltzmann transport (13 atoms, 4 bands, 480 irreducible k-points): 4 s on 4 vCPUs (AMD EPYC).", "Together these used 26 vCPU-minutes."]}}